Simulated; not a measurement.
{"material": "amorphous B₆₅Ca₃₅ oxide", "family": "silicate glasses and oxynitrides", "design": {"base": "B", "second": "Ca", "second_percent": 35, "third": null, "third_percent": 0, "fourth": null, "fourth_percent": 0, "nitrogen": 0}, "nominal_atomic_percent": {"B": 27.96, "Ca": 15.05, "O": 56.99}, "method": "One cell of this glass, which learned potentials quenched from the melt and DFT then relaxed. One cell's values scatter about the glass's. Springs kept the hot anions from pairing. So fast a quench leaves more disorder than a real glass has, and the composition may really crystallise or unmix. VASP then calculated the cells in r²SCAN+rVV10 at one k-point, without spin. A cell counts as relaxed if no force is over 0.15 eV/Å. A learned potential proposes how the ions follow a strain or a field, and directions in which it slides are pinned. That can leave one cell's modulus a fifth too high. The moduli are Voigt's averages, an upper bound. Neighbours are counted within 1.32 times the cation's usual distance to its three nearest anions, and their means are over the cations. The mean bond length averages each kind of bond's median. The formation energy is from the elements' crystals and molecules, whose runs had their own cutoff and k-meshes, with no correction. The electrons' responses are plain r²SCAN's. The spectrum is of independent electrons on a finer mesh, with the empty bands raised by HSE06's shift. Tauc's line is fitted where α is 30,000 to 200,000 per cm, and no gap is given where it ends well below the cells' lowest transitions. The index is at 633 nm, from ε∞ in a finite field, with that spectrum's dispersion.", "check_against_measurements": {"summary": "Against measurements on dense films and bulk glasses of oxides and oxynitrides, this method's mean error, and its root-mean-square error in a change, were: density 1% low and 5% (45 cases); Young's modulus 18% low and 21% (29 cases); index 1% high and 3% (34 cases); dielectric constant κ 3% low and 37% (76 cases); Tauc gap 13% low and 23% (31 cases, and 1 with no value). Over amorphous materials of all sorts, they were 1% high and 2% for 50 bond lengths, and 1% high and 13% for 53 coordination numbers. No formation energy or thermal conductivity was compared.", "properties": {"density": {"bar": "met", "least_change_taken_as_resolved": "12%"}, "Young's modulus": {"bar": "missed, with an error in a change of 21% (23% among films), against a bar of 11% and 64% for predicting no change", "least_change_taken_as_resolved": "26%"}, "refractive index": {"bar": "missed, with an error in a change of 4.1% among films, against a bar of 3.5% and 19% for predicting no change", "least_change_taken_as_resolved": "7%"}, "dielectric constant κ": {"bar": "missed, with an error in a change of 37% (45% among films), against a bar of 15% and 90% for predicting no change", "least_change_taken_as_resolved": "57%"}, "Tauc gap": {"bar": "missed, with an error in a change of 23%, against a bar of 9% and 39% for predicting no change", "least_change_taken_as_resolved": "26%"}, "mean bond length": {"bar": "missed, with an error in a change of 2.7% among films, against a bar of 2% and 22% for predicting no change", "least_change_taken_as_resolved": "4%"}, "mean coordination number": {"bar": "missed, with an error in a change of 13% (15% among films), against a bar of 10% and 69% for predicting no change", "least_change_taken_as_resolved": "17%"}}}, "atoms_in_the_cell": {"B": 28, "Ca": 15, "O": 57}, "density_g_per_cm3": 2.627, "youngs_modulus_gpa": 55.658, "mean_coordination": 4.512, "mean_bond_length_angstrom": 1.961, "formation_energy_ev_per_atom": -2.872, "static_dielectric_constant": 7.896, "refractive_index": 1.633, "tauc_gap_ev": 6.871, "bulk_modulus_gpa": 60.822, "shear_modulus_gpa": 20.653, "electronic_dielectric_constant": 2.629, "hse06_gap_between_levels_at_gamma_ev": 6.228, "failures": [], "structure_from_the_learned_potential": {"cubic_cell_side_angstrom": 10.465, "positions_angstrom": {"B": [[1.755, 9.96, 5.917], [2.56, 9.985, 3.579], [4.879, 10.406, 1.416], [5.861, 6.605, 10.327], [9.057, 3.769, 5.374], [0.75, 4.883, 0.816], [7.672, 10.239, 7.551], [2.447, 7.202, 8.906], [2.466, 10.142, 1.103], [10.279, 5.24, 6.814], [6.178, 6.522, 3.726], [1.848, 1.301, 7.551], [0.226, 3.404, 2.724], [6.05, 8.202, 1.809], [3.965, 4.315, 6.473], [8.454, 8.64, 1.362], [8.972, 0.531, 0.661], [9.069, 9.196, 6.133], [6.886, 0.996, 2.136], [3.857, 1.617, 8.883], [6.729, 3.648, 10.207], [4.632, 6.073, 8.173], [0.044, 6.306, 9.202], [5.513, 7.088, 6.084], [4.511, 4.786, 4.13], [0.826, 5.767, 3.2], [5.793, 1.046, 7.396], [7.075, 4.349, 4.053]], "Ca": [[9.081, 2.304, 8.147], [2.314, 7.018, 5.73], [0.516, 9.51, 8.783], [1.529, 3.071, 5.124], [4.707, 2.05, 4.523], [8.028, 7.186, 8.072], [4.015, 4.822, 1.334], [8.938, 1.215, 4.088], [5.733, 9.548, 4.435], [2.243, 4.132, 8.537], [1.197, 2.106, 0.228], [4.251, 9.187, 7.776], [8.887, 7.236, 4.304], [0.685, 8.057, 1.05], [8.296, 5.526, 1.117]], "O": [[2.414, 8.293, 9.648], [1.007, 2.13, 8.192], [0.493, 4.458, 3.619], [4.834, 6.007, 9.602], [1.13, 5.913, 1.867], [6.684, 1.026, 3.472], [5.191, 1.362, 8.59], [3.399, 2.525, 9.697], [4.007, 5.256, 5.461], [8.164, 3.52, 4.329], [5.848, 0.894, 1.244], [3.464, 3.074, 6.309], [6.484, 6.702, 5.181], [7.215, 1.09, 7.454], [5.411, 7.154, 1.037], [2.972, 0.751, 8.143], [5.725, 6.636, 7.395], [4.295, 4.718, 7.74], [1.698, 9.571, 4.595], [10.328, 3.78, 1.46], [5.205, 0.578, 6.294], [8.195, 1.156, 1.663], [3.655, 3.888, 3.464], [3.453, 6.978, 7.946], [1.913, 9.055, 6.881], [9.07, 10.135, 7.274], [1.473, 6.246, 8.871], [6.878, 9.212, 7.786], [9.318, 9.662, 0.927], [2.197, 9.483, 2.322], [9.053, 7.573, 1.953], [0.388, 2.153, 3.153], [7.153, 8.845, 1.123], [9.221, 5.052, 5.845], [6.203, 3.989, 0.845], [10.262, 5.48, 10.379], [5.862, 3.993, 4.492], [10.007, 7.619, 9.375], [1.912, 4.292, 0.328], [8.538, 9.608, 4.95], [7.321, 5.5, 3.35], [9.677, 2.694, 5.881], [1.412, 10.361, 0.324], [5.072, 9.262, 2.123], [0.765, 6.784, 4.041], [6.507, 7.754, 3.124], [9.794, 5.581, 8.046], [1.55, 0.85, 6.245], [7.148, 6.512, 9.981], [9.495, 7.958, 6.372], [3.693, 0.179, 0.782], [3.61, 0.286, 3.816], [7.473, 3.451, 9.224], [1.093, 4.978, 6.496], [4.587, 8.04, 5.772], [4.918, 5.944, 3.387], [9.501, 1.153, 10.077]]}}, "structure_relaxed_by_dft": {"cubic_cell_side_angstrom": 10.47, "positions_angstrom": {"B": [[1.758, 9.958, 5.941], [2.564, 9.968, 3.591], [4.874, 10.419, 1.409], [5.881, 6.594, 10.33], [9.049, 3.772, 5.376], [0.774, 4.902, 0.82], [7.692, 10.233, 7.549], [2.447, 7.216, 8.931], [2.452, 10.148, 1.12], [10.272, 5.237, 6.823], [6.179, 6.533, 3.724], [1.855, 1.309, 7.55], [0.225, 3.405, 2.719], [6.052, 8.208, 1.803], [3.951, 4.328, 6.469], [8.459, 8.629, 1.338], [8.991, 0.522, 0.644], [9.102, 9.173, 6.13], [6.902, 0.99, 2.121], [3.872, 1.624, 8.882], [6.719, 3.62, 10.246], [4.632, 6.085, 8.183], [0.042, 6.33, 9.201], [5.51, 7.104, 6.09], [4.495, 4.797, 4.123], [0.841, 5.768, 3.218], [5.818, 1.048, 7.397], [7.064, 4.352, 4.053]], "Ca": [[9.096, 2.314, 8.156], [2.289, 7.039, 5.764], [0.487, 9.547, 8.824], [1.513, 3.08, 5.129], [4.702, 2.055, 4.513], [8.028, 7.159, 8.065], [3.995, 4.894, 1.334], [8.931, 1.211, 4.093], [5.707, 9.55, 4.422], [2.232, 4.147, 8.526], [1.239, 2.107, 0.226], [4.258, 9.212, 7.777], [8.889, 7.242, 4.291], [0.695, 8.027, 1.051], [8.311, 5.492, 1.12]], "O": [[2.41, 8.282, 9.714], [1.014, 2.138, 8.198], [0.468, 4.462, 3.625], [4.847, 6.0, 9.607], [1.191, 5.899, 1.89], [6.688, 1.018, 3.46], [5.206, 1.344, 8.595], [3.412, 2.546, 9.684], [3.988, 5.27, 5.453], [8.145, 3.515, 4.338], [5.864, 0.88, 1.225], [3.453, 3.08, 6.312], [6.48, 6.718, 5.183], [7.245, 1.085, 7.458], [5.423, 7.143, 1.035], [2.982, 0.756, 8.142], [5.727, 6.643, 7.399], [4.272, 4.74, 7.738], [1.725, 9.537, 4.625], [10.343, 3.796, 1.45], [5.233, 0.593, 6.284], [8.217, 1.143, 1.653], [3.635, 3.899, 3.453], [3.464, 7.011, 7.973], [1.894, 9.067, 6.928], [9.091, 10.112, 7.276], [1.466, 6.267, 8.845], [6.886, 9.208, 7.777], [9.323, 9.648, 0.886], [2.189, 9.473, 2.335], [9.057, 7.561, 1.937], [0.389, 2.151, 3.144], [7.153, 8.851, 1.116], [9.209, 5.056, 5.856], [6.188, 4.0, 0.867], [10.292, 5.556, 10.423], [5.842, 4.006, 4.493], [10.003, 7.642, 9.348], [1.92, 4.305, 0.301], [8.598, 9.605, 4.94], [7.322, 5.507, 3.352], [9.686, 2.699, 5.877], [1.395, 10.363, 0.34], [5.056, 9.259, 2.095], [0.767, 6.79, 4.053], [6.508, 7.769, 3.124], [9.796, 5.554, 8.072], [1.554, 0.851, 6.244], [7.17, 6.495, 9.991], [9.493, 7.92, 6.37], [3.669, 0.221, 0.813], [3.609, 0.281, 3.825], [7.477, 3.415, 9.27], [1.084, 4.981, 6.495], [4.581, 8.058, 5.784], [4.914, 5.956, 3.377], [9.533, 1.155, 10.07]]}}, "run_times": ["melt and quench on the learned potential PET-MAD-S 1.6 (with VASP's single points, to correct its pressure), 6 runs (100 atoms): 5,615 to 8,321 s each on 4 vCPUs (AMD EPYC).", "r²SCAN+rVV10 relaxation in VASP, 6 runs (100 atoms): 204 to 2,622 s each on 16 vCPUs (AMD EPYC, Intel Xeon).", "r²SCAN response to a field in VASP, 4 runs (100 atoms): 659 to 1,983 s each on 16 vCPUs (AMD EPYC).", "r²SCAN+rVV10 force constants in VASP, 4 runs (100 atoms): 418 to 787 s each on 16 vCPUs (AMD EPYC, Intel Xeon).", "r²SCAN+rVV10 elastic constants in VASP, 6 runs (100 atoms): 694 to 1,130 s each on 16 vCPUs (AMD EPYC, Intel Xeon).", "HSE06 levels in VASP, 4 runs (100 atoms): 173 to 349 s each on 16 vCPUs (AMD EPYC, Intel Xeon).", "r²SCAN optical spectrum in VASP, 4 runs (100 atoms): 239 to 1,322 s each on 16 vCPUs (AMD EPYC, Intel Xeon)."]}